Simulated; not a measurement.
{"formula": "Sr2MnNbO6", "space_group": "Pnma", "property": "altermagnetism and spin splitting", "method": {"name": "r²SCAN+U (U = 1.7 eV on Mn)", "program": "dft", "known_error": "Its classing of a given order agreed with a second analysis for all 137 antiferromagnets in our tests, so it is as sure as the calculated order and structure."}, "notes": ["The remaining notes are on the crystal's structure and ground state.", "In our tests on oxides, the gap in r²SCAN with a U missed measured ones by 0.5 eV on average, and was about as often too wide as too narrow.", "r²SCAN+U can choose the wrong magnetic order, or give one to a crystal that really has none."], "values": {"is_altermagnet": false, "largest_spin_moment_within_a_sphere_μB": 3.29, "best_other_order_less_best_altermagnet_meV_per_magnetic_atom": -16}, "structure": {"cell": {"a": 11.313, "b": 7.827, "c": 5.689}, "sites": [["Sr", "8d", 0.1256, 0.0005, 0.2412], ["Mn", "4c", 0.3751, 0.25, 0.2424], ["Nb", "4c", 0.1252, 0.25, 0.7334], ["O", "4c", 0.0056, 0.25, 0.471], ["O", "4c", 0.2471, 0.25, 0.465], ["O", "4c", 0.253, 0.25, 0.9538], ["O", "4c", 0.5016, 0.25, 0.5348], ["O", "8d", 0.1256, 0.5031, 0.7329]], "relaxed_in": "r²SCAN+U (U = 1.7 eV on Mn)", "starting_structure": "a calculated one from the Materials Project"}, "ground_state": {"method": "r²SCAN+U", "program": "dft", "energy_above_hull_meV_per_atom": 0, "magnetic_order": "antiferromagnetic"}, "notes_on_the_results": {"notes": ["In the calculated order, spins are opposed in all of the Mn–Mn pairs at 5.56 Å and in all at 5.61 Å. The real crystal's pattern can be another.", "It isn't an altermagnet, since an inversion takes one spin's atoms to the other's, which makes the two spins' bands the same at every k-point. Of the orders that were searched, the best altermagnet lies 16 meV per Mn higher. That compares the best order of each sort on the structure and k-points of the search's rougher runs, and so leaves out what each gains by relaxing."]}}